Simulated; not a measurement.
{"title": "Selective deposition: Mo(CO)₆ [hexacarbonylmolybdenum] on a layer of the inhibitor HCOOH [formic acid] on amorphous Si₃N₄ with 4.3 NH₂ and 4.3 NH per nm²", "layer": {"each_molecule_binds_by": "HCOOH + NH₂* → CHO₂* + NH₃", "molecules_in_the_full_cell": 5, "molecules_per_nm2": 4.3, "note": "The layer is taken as given here, whether or not it would form and last at a process's temperature."}, "notation": "A star marks what is bound to the surface, and an inhibitor's group is written as its formula in square brackets.", "series": [{"series": "Selective deposition: Mo(CO)₆ [hexacarbonylmolybdenum] on a layer of HCOOH [formic acid] on each surface", "what_changes": "the surface"}, {"series": "Selective deposition: each precursor on a layer of HCOOH [formic acid] on amorphous Si₃N₄ with 4.3 NH₂ and 4.3 NH per nm²", "what_changes": "the precursor"}, {"series": "Selective deposition: Mo(CO)₆ [hexacarbonylmolybdenum] on a layer of each inhibitor on amorphous Si₃N₄ with 4.3 NH₂ and 4.3 NH per nm²", "what_changes": "the inhibitor"}], "method": {"slab": "The slab was cut from a glass that learned NEP potentials quenched from the melt, and that r²SCAN+rVV10 relaxed to zero stress. Its lower part is held, and the cut bonds there are capped with H. The learned PET-MAD-S 1.6 annealed both the glass and the slab's top, and r²SCAN+rVV10 then chose among several forms. Learned potentials proposed the layer's packing. For this record DFT relaxed all but the 39 held atoms of the slab's 110 (Si₃₁C₅H₂₃N₄₁O₁₀), in a periodic cell of 10.73 by 10.87 Å at 87° (1.16 nm²) that is 27.5 Å high. Those atoms and that height are the full layer's.", "dft": "Plane-wave PAW DFT, with a cutoff of 540 eV (around which the plane waves fade out), the Γ point alone, Gaussian smearing of 0.01 eV and a dipole correction. Each gas is one molecule in a box, at the same cutoff. Structures were converged on r²SCAN+rVV10's own forces, to 0.05 eV/Å, or at worst 0.1, unless a doubt says otherwise, by our optimiser, in which a learned potential only chooses the next point. Each energy is then a single point with a search for lower electronic states, magnetic ones included. The values in HSE06-D3(BJ), optB88-vdW, rev-vdW-DF2 and ωB97M-V are such single points on r²SCAN+rVV10's structures, and not those methods' own minima or saddles.", "search": "The structures were proposed by the potential PET-MAD (PET-MAD-S 1.6, learned from r²SCAN without spin), with D3(BJ) added. For binding, the whole precursor was dropped on the layer from up to 32 starts, and the lowest were briefly annealed with the layer. A reaction's own start counts as bound too, unless the potential's way in to it has a hump that would hinder it. A lower start behind such a hump is noted, or listed as a reaction if it binds by over 1.8 eV. Each search's energies count from the lowest, in DFT, of a few forms of the layer alone, among them any lower one that it had itself made. These reactions were searched, unless a note says otherwise: the sort that is fastest on the clean face and up to two others, at the roomiest places that the layer leaves, and the likeliest of a few sorts of attack on the inhibitor. For each, the precursor was lowered into the layer from up to 32 starts, held with its bonds half made, and annealed. The lowest structures were climbed to saddles, or scanned along those bonds. Where the top was low, the precursor was also drawn back out by stages, to look for a higher point on its way in. DFT then converged the best path's top and its products, but didn't follow the path between them. A saddle has a negative curvature in DFT along the reacting bonds, and may have soft unstable motions besides. Where none was reached, the top is a structure that springs held, without the springs' energy, which can lie above or below the true saddle. Where the way in has a top too, the values are for the one whose free energy at 500 K is estimated to be higher, and each rate takes whichever is higher by its own method and temperature. A second learned potential also annealed some of the best structures, and its structure is used where DFT found that clearly lower. A lower pose or path, or another reaction altogether, may exist.", "states": "All of these are r²SCAN+rVV10's, unless a key names another method. An atom's number is its place in the cell, and a bonded neighbour is any atom within about 1.3 times the sum of the covalent radii, which at a saddle can be a mere contact. Energies count from the surface before the step, with any arriving gas far away. A slab's gap and edges are those of the whole thin slab at its k-points, surface states and underside included, so they aren't the material's own. The dipole is the whole cell's, and is positive where its positive end is on top. The room above a site is the mean distance to the inhibitors' nearest heavy atom from points 1.5, 3 and 4.5 Å above it, each counted up to 6 Å. Positions are those of the precursor and the atoms that hold it, with the vacuum along +z.", "rates": "Rates are by transition-state theory, from each named method's energies on r²SCAN+rVV10's structures, with a value for each temperature. The spread is the range of the methods' logarithms. rev-vdW-DF2 and optB88-vdW are close kin, so their agreement shows little. Gases are ideal, with their translation, rigid rotation, symmetry number and spin. Calculated vibrations are r²SCAN+rVV10's harmonic ones, of the whole molecule and of the surface's light atoms that it engages. A small imaginary one counts as real, and any under 50 cm⁻¹ is raised to that. Estimated vibrations come from a rule of ours, which turns a gas's rigid motions into soft vibrations and is fitted to calculated ones, so their prefactors are only typical ones. On 919 calculated states, most of them outside that fit, it misses the free energy's thermal part by 12% on average (about 13-fold in a rate at 280 °C), and by far more with bulky ligands, so it's shifted to match a like calculated state where there is one. For a bulky precursor that is bonded or reacting on an insulator's layer, that shift instead comes from fits of ours to how tightly its structure is held, made on about 4,000 calculated states. With each face left out in turn, they miss those states' thermal part by 5% on average (about threefold in a rate at 250 °C). They're less sure in the most crowded states, and at a top that is no saddle. Every site is taken to cover 0.2 nm², to match the calculated one, to ignore its neighbours and to trap each molecule that strikes it while it's empty. Desorption follows from that by detailed balance. “At once” marks a constant over kT/h, about 10¹³ s⁻¹, where this theory fails and no spread is given. A reaction's rate is how fast an unreacted site is converted for good, if that were its only reaction. A product can fall back until its by-product leaves, or until a further step uses it up, which is assumed to take a second. Only the time that a site spends unreacted is counted, so a rate can exceed that step's. The rate includes the wait for a molecule, so it can't exceed the collisions, and methods that all reach that limit may still differ on the barrier. Tunnelling, other conformers and a weakly bound molecule's free gliding are left out, so the spread isn't the whole error. These are single steps on an ideal face, and not rates of growth."}, "known_errors": ["This method's transition states missed our check against measurements: r²SCAN+rVV10 put 18 of 19, mostly of small molecules on silicon and metals, lower against the gas than experiments do, and was off by 0.38 eV on average (76% of their mean size, or 3.7 decades in a rate at 250 °C), and rev-vdW-DF2 by 0.30 eV (59%). A second check judged r²SCAN+rVV10's mean errors by pass marks that we fixed beforehand. Its measurements are mostly of small molecules, and its desorptions mostly of weakly bound ones, near 200 K. The 55 free-energy barriers to desorption from metals were 22% off, mostly too high, which passes, but is no better than guessing one value for all (rev-vdW-DF2 was 30% off, mostly too low, and misses). Without Au and Ag r²SCAN+rVV10's error is 32%, which would miss. The 31 on bare oxides and graphite were 18% off, which passes (rev-vdW-DF2 was 29% off, and misses). The 20 prefactors of desorption were 1.5 decades off, mostly too high, which only just passes, but is no better than guessing one value for all. The 16 free-energy barriers to a first reaction on metals were 26% off, mostly too low, which misses (rev-vdW-DF2 was 26% off, mostly too low, and misses). The 14 free-energy barriers to a layer's decomposition on metals were 51% off, mostly too high, which misses, and is no better than guessing one value for all (rev-vdW-DF2 was 50% off, and misses). The worst was four times too high, in a perfect layer that left its fragments no free site, and 3 more layers gave no value. The 10 chances that a precursor reacts at a collision were 4.2 decades off, too high in 8, which misses, and is no better than guessing one value for all (rev-vdW-DF2 was 4.0 decades off, too high in 8, and misses). About half of those references are our estimates from the dose that saturates a face, whereas the calculation is for its best site. The 12 chances that H₂ or CH₄ reacts at a collision with a metal were 1.6 decades off, too high in 12, which passes (rev-vdW-DF2 was 1.0 decades off, too high in 10, and passes). The 43 full layers' densities were 27% off, which misses. On metals the outcome was right for 42 of 43 molecules that react on heating, and 18 of 27 that leave whole, which misses. Another 5 of its slowest cases hadn't ended. No rate was checked for a precursor of Mo, Ru or Hf, on a native oxide, or for any precursor on a layer.", "The layer is one packing in a small periodic cell, on an ideal slab, and a missing molecule repeats in every cell. A real layer has a range of gaps, and boundaries and dirt, and can spread aside to make room. A co-reactant can also change it, as by hydrolysing a silane's remaining ligands. So these numbers don't say whether a real film grows. No barrier in a layer has been checked against a measurement.", "Forty cases on layers were searched again, from another seed and with twice the effort. In r²SCAN+rVV10, 76 bound states moved by 0.06 eV on average (5% of the binding), and three were lower by 0.2 to 0.9 eV. 126 reactions' tops moved by 0.15 eV (13% of their mean distance from the gas's level): 12 were lower by 0.2 to 1.3 eV, and 14 higher by 0.2 to 1.0. So the fastest rate at 250 °C moved over a hundredfold on 17 of 75 faces. Both searches share their potentials and their rules for sites, and can miss the same path.", "Outside the rates, energies are electronic ones, extrapolated to no smearing, with no zero-point, thermal or entropy terms and no spin–orbit coupling. They hold for this slab and coverage, and the slab's size wasn't varied for this case.", "These are calculated steps on ideal slabs, and no forecast of whether or where a film grows, even where the methods agree. A rule that we built on such steps called 22 of 50 published cases of selective deposition rightly (44%), where always saying “no selectivity” gets 25.", "The Si₃N₄ slab isn't in its lowest form. The values here count from the slab as it was prepared, unless they say otherwise."], "doubts": ["This is one patch of 1.2 nm² of one glass, whose sites differ from each other and from other patches'. Its top has tetrahedra that share an edge, which may be unusually reactive."], "on_the_full_layer": {"the_layer_alone": {"room_above_the_roomiest_site_Å": 3.7, "gap_eV": {"r²SCAN+rVV10": 3.99, "HSE06-D3(BJ)": 4.94}, "band_edges_from_the_vacuum_eV": {"r²SCAN+rVV10": {"highest_filled": -6.11, "lowest_empty": -2.12}, "HSE06-D3(BJ)": {"highest_filled": -6.74, "lowest_empty": -1.8}}, "dipole_e_Å": -0.54}, "binding": {"value": {"quantity": "adsorption energy of the whole precursor, which is negative where it binds", "eV": {"r²SCAN+rVV10": -0.56, "HSE06-D3(BJ)": -0.63, "optB88-vdW": -0.71, "rev-vdW-DF2": -0.46, "ωB97M-V": -0.62}, "agreement": "The slab's 5 methods with dispersion agree on the sign, and span 0.25 eV, or 45% of r²SCAN+rVV10's value."}, "held_by": "no bond or hydrogen bond, going by distances", "shortest_distances_Å": {"its O to an inhibitor's H": 2.36}, "height_of_its_Mo_above_the_undisturbed_layer's_highest_heavy_atom_Å": 1.9, "bader_charge_of_the_bound_molecule_e": -0.01}, "reactions": [{"sort": "loss of its CO to the gas", "equation": "Mo(CO)₆ → Mo(CO)₅* + CO"}, {"sort": "a reaction in which the face's Si–N bond parts", "equation": "Mo(CO)₆ → MoC₆O₆(NH₂)*, with what it took from the face in brackets", "outcome": "DFT converged a saddle, which in the learned potential leads from the whole precursor to the products. On the way in between the inhibitors, the potential found no hump that lay above both its own top of the reaction and a level 1.1 eV under the gas.", "values": [{"quantity": "energy of the saddle, from the layer and the gas apart", "eV": {"r²SCAN+rVV10": 0.86, "HSE06-D3(BJ)": 0.79, "optB88-vdW": 0.75, "rev-vdW-DF2": 0.94, "ωB97M-V": 0.97}, "agreement": "The slab's 5 methods with dispersion agree on the sign, and span 0.22 eV, or 26% of r²SCAN+rVV10's value."}, {"quantity": "barrier, from the bound precursor to the saddle", "eV": {"r²SCAN+rVV10": 1.42, "HSE06-D3(BJ)": 1.43, "optB88-vdW": 1.46, "rev-vdW-DF2": 1.4, "ωB97M-V": 1.59}, "agreement": "The slab's 5 methods with dispersion span 0.19 eV, or 13% of r²SCAN+rVV10's value."}, {"quantity": "that top less the same reaction's on the clean face, each from its own reactants apart, in its own cell and at its own best site, which needn't be the same one", "eV": {"r²SCAN+rVV10": -0.14, "HSE06-D3(BJ)": -0.09, "optB88-vdW": -0.15, "rev-vdW-DF2": -0.1, "ωB97M-V": -0.19}, "agreement": "The slab's 5 methods with dispersion agree on the sign, and span 0.10 eV, or 71% of r²SCAN+rVV10's value."}, {"quantity": "reaction energy with all the products on the surface, from the layer and the gas apart", "eV": {"r²SCAN+rVV10": -0.68, "HSE06-D3(BJ)": -0.74, "optB88-vdW": -0.75, "rev-vdW-DF2": -0.5, "ωB97M-V": -0.5}, "agreement": "The slab's 5 methods with dispersion agree on the sign, and span 0.25 eV, or 37% of r²SCAN+rVV10's value."}], "states": [{"state": "the reaction's top", "energy_eV": 0.86, "lengths_Å": {"O115–Si59": 2.12, "C114–N72": 1.47, "Si59–N72": 1.93}, "height_of_its_Mo_above_the_undisturbed_layer's_highest_heavy_atom_Å": 1.1, "bonded_neighbours_Å": {"Si59": "N55 1.71, N50 1.73, N49 1.78, N72 1.93, O115 2.12, Si69 2.50", "N72": "H90 1.02, C114 1.47, Si69 1.84, Si59 1.93", "C114": "O115 1.27, N72 1.47, Mo111 2.17", "O115": "C114 1.27, Si59 2.12"}, "bader_charges_e": {"Si59": 3.17, "N72": -1.67, "C114": 0.92, "O115": -1.3}, "gap_eV": {"r²SCAN+rVV10": 3.0, "HSE06-D3(BJ)": 3.73}, "dipole_e_Å": -1.22}, {"state": "the products on the surface", "energy_eV": -0.68, "lengths_Å": {"O115–Si59": 1.67, "C114–N72": 1.34, "Si59–N72": 3.0}, "height_of_its_Mo_above_the_undisturbed_layer's_highest_heavy_atom_Å": 1.2, "bonded_neighbours_Å": {"Si59": "O115 1.67, N55 1.69, N50 1.71, N49 1.71", "N72": "H90 1.01, C114 1.34, Si69 1.77", "C114": "O115 1.33, N72 1.34, Mo111 2.18", "O115": "C114 1.33, Si59 1.67"}, "bader_charges_e": {"Si59": 3.24, "N72": -1.62, "C114": 1.02, "O115": -1.45}, "gap_eV": {"r²SCAN+rVV10": 3.05, "HSE06-D3(BJ)": 3.68}, "dipole_e_Å": -1.32}]}, {"sort": "an attack at a lone pair of the inhibitor's O", "equation": "[CHO₂]* + Mo(CO)₆ → [CHO₂]Mo(CO)₅* + CO"}], "rates": {"celsius": [150, 250, 350], "gas_pressure_Pa": 10, "log10_collisions_with_a_site_per_second": [4.2, 4.2, 4.1], "the_whole_molecule": {"vibrations": "estimated", "entropy_of_adsorption_J_per_mol_K_at_250_C_and_1_bar": -162, "desorption": {"log10_prefactor_per_second_at_250_C": 16.4, "arrhenius_activation_energy_eV_at_250_C": {"r²SCAN+rVV10": 0.45, "optB88-vdW": 0.59, "HSE06-D3(BJ)": 0.52, "ωB97M-V": 0.5}, "log10_rate_constant_per_second": {"r²SCAN+rVV10": [11.0, 12.1, 12.8], "rev-vdW-DF2": [12.2, "at once", "at once"], "optB88-vdW": [9.3, 10.7, 11.6], "HSE06-D3(BJ)": [10.2, 11.4, 12.2], "ωB97M-V": [10.4, 11.6, 12.3], "spread": [2.9, null, null]}}, "log10_share_of_sites_taken_if_it_did_not_react": {"r²SCAN+rVV10": [-6.9, -7.9, -8.7], "rev-vdW-DF2": [-8.0, -8.9, -9.5], "optB88-vdW": [-5.1, -6.5, -7.5], "HSE06-D3(BJ)": [-6.0, -7.2, -8.1], "ωB97M-V": [-6.2, -7.4, -8.2], "spread": [2.9, 2.4, 2.0]}}, "reactions": [{"equation": "Mo(CO)₆ → Mo(CO)₅* + CO"}, {"equation": "Mo(CO)₆ → MoC₆O₆(NH₂)*, with what it took from the face in brackets", "vibrations": "calculated and estimated", "over_its_transition_state_from_the_bound_molecule": {"log10_prefactor_per_second_at_250_C": 10.5, "log10_rate_constant_per_second": {"r²SCAN+rVV10": [-6.2, -3.0, -0.9], "rev-vdW-DF2": [-6.1, -2.9, -0.7], "optB88-vdW": [-6.7, -3.4, -1.2], "HSE06-D3(BJ)": [-6.3, -3.1, -0.9], "ωB97M-V": [-8.3, -4.7, -2.2], "spread": [2.2, 1.8, 1.5]}}, "log10_rate_per_site_per_second_if_it_were_the_only_reaction": {"r²SCAN+rVV10": [-13.1, -11.0, -9.6], "rev-vdW-DF2": [-14.1, -11.8, -10.4], "optB88-vdW": [-11.8, -10.0, -8.7], "HSE06-D3(BJ)": [-12.3, -10.4, -9.0], "ωB97M-V": [-14.5, -12.1, -10.6], "spread": [2.7, 2.1, 1.9]}}, {"equation": "[CHO₂]* + Mo(CO)₆ → [CHO₂]Mo(CO)₅* + CO, where the inhibitor's group is in square brackets", "vibrations": "calculated and estimated", "over_its_transition_state_from_the_bound_molecule": {"log10_prefactor_per_second_at_250_C": 13.0, "arrhenius_activation_energy_eV_at_250_C": {"r²SCAN+rVV10": 1.33, "rev-vdW-DF2": 1.35, "optB88-vdW": 1.35, "HSE06-D3(BJ)": 1.44, "ωB97M-V": 1.35}, "log10_rate_constant_per_second": {"r²SCAN+rVV10": [-2.8, 0.2, 2.2], "rev-vdW-DF2": [-3.1, 0.0, 2.1], "optB88-vdW": [-3.1, 0.0, 2.1], "HSE06-D3(BJ)": [-4.2, -0.9, 1.3], "ωB97M-V": [-3.1, 0.0, 2.1], "spread": [1.4, 1.1, 0.9]}}, "log10_reverse_rate_constant_per_second": {"r²SCAN+rVV10": [6.4, 7.5, 8.3], "rev-vdW-DF2": [6.3, 7.5, 8.2], "optB88-vdW": [5.6, 6.9, 7.7], "HSE06-D3(BJ)": [5.3, 6.7, 7.6], "ωB97M-V": [4.9, 6.3, 7.3], "spread": [1.5, 1.2, 1.0]}, "desorption_of_its_by_product": {"log10_rate_constant_per_second": {"r²SCAN+rVV10": [12.9, "at once", "at once"], "rev-vdW-DF2": ["at once", "at once", "at once"], "optB88-vdW": [12.0, 12.5, 12.8], "HSE06-D3(BJ)": [12.7, 13.0, "at once"], "ωB97M-V": [12.6, 13.0, "at once"]}}, "log10_chance_that_a_colliding_molecule_reacts_before_it_leaves": {"r²SCAN+rVV10": [-13.9, -11.9, -10.5], "rev-vdW-DF2": [-15.3, -13.1, -11.5], "optB88-vdW": [-12.4, -10.7, -9.5], "HSE06-D3(BJ)": [-14.4, -12.3, -10.9], "ωB97M-V": [-13.5, -11.6, -10.3], "spread": [2.9, 2.4, 2.0]}, "log10_rate_per_site_per_second_if_it_were_the_only_reaction": {"r²SCAN+rVV10": [-9.7, -7.8, -6.4], "rev-vdW-DF2": [-11.1, -8.9, -7.4], "optB88-vdW": [-8.2, -6.6, -5.4], "HSE06-D3(BJ)": [-10.2, -8.2, -6.8], "ωB97M-V": [-9.3, -7.4, -6.1], "spread": [2.9, 2.3, 2.0]}}]}}, "on_the_layer_with_one_molecule_missing": {"the_layer_alone": {"room_above_the_roomiest_site_Å": 3.7, "gap_eV": {"r²SCAN+rVV10": 4.05, "HSE06-D3(BJ)": 5.06}, "band_edges_from_the_vacuum_eV": {"r²SCAN+rVV10": {"highest_filled": -5.9, "lowest_empty": -1.85}, "HSE06-D3(BJ)": {"highest_filled": -6.53, "lowest_empty": -1.47}}, "dipole_e_Å": -0.39}, "binding": {"value": {"quantity": "adsorption energy of the whole precursor, which is negative where it binds", "eV": {"r²SCAN+rVV10": -0.67, "HSE06-D3(BJ)": -0.7, "optB88-vdW": -0.77, "rev-vdW-DF2": -0.54, "ωB97M-V": -0.71}, "agreement": "The slab's 5 methods with dispersion agree on the sign, and span 0.23 eV, or 34% of r²SCAN+rVV10's value."}, "held_by": "no bond or hydrogen bond, going by distances", "shortest_distances_Å": {"its O to the face's H": 2.3}, "height_of_its_Mo_above_the_undisturbed_layer's_highest_heavy_atom_Å": 2.1, "bader_charge_of_the_bound_molecule_e": -0.02}, "reactions": [{"sort": "loss of its CO to the gas", "equation": "Mo(CO)₆ → Mo(CO)₅* + CO", "outcome": "DFT converged a saddle, which in the learned potential leads from the whole precursor to the products. On the way in between the inhibitors, the potential found no hump that lay above both its own top of the reaction and a level 1.1 eV under the gas.", "values": [{"quantity": "energy of the saddle, from the layer and the gas apart", "eV": {"r²SCAN+rVV10": 0.72, "HSE06-D3(BJ)": 0.63, "optB88-vdW": 0.53, "rev-vdW-DF2": 0.85, "ωB97M-V": 0.65}, "agreement": "The slab's 5 methods with dispersion agree on the sign, and span 0.32 eV, or 44% of r²SCAN+rVV10's value."}, {"quantity": "barrier, from the bound precursor to the saddle", "eV": {"r²SCAN+rVV10": 1.39, "HSE06-D3(BJ)": 1.33, "optB88-vdW": 1.3, "rev-vdW-DF2": 1.39, "ωB97M-V": 1.37}, "agreement": "The slab's 5 methods with dispersion span 0.09 eV, or 6% of r²SCAN+rVV10's value."}, {"quantity": "that top less the same reaction's on the clean face, each from its own reactants apart, in its own cell and at its own best site, which needn't be the same one", "eV": {"r²SCAN+rVV10": 0.18, "HSE06-D3(BJ)": 0.14, "optB88-vdW": 0.1, "rev-vdW-DF2": 0.19, "ωB97M-V": 0.08}, "agreement": "The slab's 5 methods with dispersion agree on the sign, and span 0.11 eV, or 61% of r²SCAN+rVV10's value."}, {"quantity": "reaction energy with all the products on the surface, from the layer and the gas apart", "eV": {"r²SCAN+rVV10": 0.04, "HSE06-D3(BJ)": -0.1, "optB88-vdW": -0.16, "rev-vdW-DF2": 0.2, "ωB97M-V": -0.14}, "agreement": "The slab's 5 methods with dispersion disagree on the sign, and span 0.36 eV, about a value near zero."}, {"quantity": "reaction energy with its last product in the gas, from the layer and the gas apart", "eV": {"r²SCAN+rVV10": 0.3, "HSE06-D3(BJ)": 0.18, "optB88-vdW": 0.16, "rev-vdW-DF2": 0.44, "ωB97M-V": 0.13}, "agreement": "The slab's 5 methods with dispersion agree on the sign, and span 0.31 eV, or 103% of r²SCAN+rVV10's value."}], "states": [{"state": "the reaction's top", "energy_eV": 0.72, "lengths_Å": {"Mo110–N72": 2.95, "Mo110–C111": 2.83}, "height_of_its_Mo_above_the_undisturbed_layer's_highest_heavy_atom_Å": 0.8, "bonded_neighbours_Å": {"N72": "H90 1.02, Si69 1.76, Si59 1.77", "Mo110": "C121 1.94, C115 2.04, C119 2.04, C117 2.06, C113 2.06", "C111": "O112 1.13"}, "bader_charges_e": {"N72": -1.93, "Mo110": 1.43, "C111": 1.11}, "gap_eV": {"r²SCAN+rVV10": 2.42, "HSE06-D3(BJ)": 3.14}, "dipole_e_Å": -0.69}, {"state": "the products on the surface", "energy_eV": 0.04, "lengths_Å": {"Mo110–N72": 2.4, "Mo110–C111": 5.42}, "height_of_its_Mo_above_the_undisturbed_layer's_highest_heavy_atom_Å": 0.2, "bonded_neighbours_Å": {"N72": "H90 1.02, Si69 1.79, Si59 1.80, Mo110 2.40", "Mo110": "C121 1.96, C115 2.04, C119 2.04, C117 2.04, C113 2.04, N72 2.40", "C111": "O112 1.12"}, "bader_charges_e": {"N72": -1.92, "Mo110": 1.45, "C111": 1.2}, "gap_eV": {"r²SCAN+rVV10": 2.86, "HSE06-D3(BJ)": 3.58}, "dipole_e_Å": -0.9}, {"state": "the surface without what leaves", "energy_eV": 0.3, "lengths_Å": {"Mo110–N72": 2.41}, "height_of_its_Mo_above_the_undisturbed_layer's_highest_heavy_atom_Å": 0.2, "bonded_neighbours_Å": {"N72": "H90 1.02, Si69 1.78, Si59 1.80, Mo110 2.41", "Mo110": "C121 1.96, C115 2.04, C119 2.04, C117 2.04, C113 2.05, N72 2.41"}, "bader_charges_e": {"N72": -1.92, "Mo110": 1.45}, "gap_eV": {"r²SCAN+rVV10": 2.88, "HSE06-D3(BJ)": 3.6}, "dipole_e_Å": -0.91}]}, {"sort": "a reaction in which the face's Si–N bond parts", "equation": "Mo(CO)₆ → MoC₆O₆(NH₂)*, with what it took from the face in brackets", "outcome": "DFT converged a saddle. On the way in between the inhibitors, the potential found no hump that lay above both its own top of the reaction and a level 1.1 eV under the gas.", "doubts": ["Some of these results are doubtful; see the notes after them."], "values": [{"quantity": "energy of the saddle, from the layer and the gas apart", "eV": {"r²SCAN+rVV10": 0.72, "HSE06-D3(BJ)": 0.56, "optB88-vdW": 0.61, "rev-vdW-DF2": 0.79, "ωB97M-V": 0.88}, "agreement": "The slab's 5 methods with dispersion agree on the sign, and span 0.32 eV, or 44% of r²SCAN+rVV10's value."}, {"quantity": "barrier, from the bound precursor to the saddle", "eV": {"r²SCAN+rVV10": 1.39, "HSE06-D3(BJ)": 1.25, "optB88-vdW": 1.38, "rev-vdW-DF2": 1.33, "ωB97M-V": 1.6}, "agreement": "The slab's 5 methods with dispersion span 0.35 eV, or 25% of r²SCAN+rVV10's value."}, {"quantity": "that top less the same reaction's on the clean face, each from its own reactants apart, in its own cell and at its own best site, which needn't be the same one", "eV": {"r²SCAN+rVV10": -0.27, "HSE06-D3(BJ)": -0.32, "optB88-vdW": -0.29, "rev-vdW-DF2": -0.25, "ωB97M-V": -0.28}, "agreement": "The slab's 5 methods with dispersion agree on the sign, and span 0.07 eV, or 26% of r²SCAN+rVV10's value."}, {"quantity": "reaction energy with all the products on the surface, from the layer and the gas apart", "eV": {"r²SCAN+rVV10": -0.8, "HSE06-D3(BJ)": -0.88, "optB88-vdW": -0.85, "rev-vdW-DF2": -0.61, "ωB97M-V": -0.61}, "agreement": "The slab's 5 methods with dispersion agree on the sign, and span 0.27 eV, or 34% of r²SCAN+rVV10's value."}], "states": [{"state": "the reaction's top", "energy_eV": 0.72, "lengths_Å": {"O114–Si59": 2.18, "C113–N72": 1.47, "Si59–N72": 1.93}, "height_of_its_Mo_above_the_undisturbed_layer's_highest_heavy_atom_Å": 1.0, "bonded_neighbours_Å": {"Si59": "N55 1.70, N50 1.71, N49 1.75, N72 1.93, O114 2.18, Si69 2.48", "N72": "H90 1.03, C113 1.47, Si69 1.84, Si59 1.93", "C113": "O114 1.26, N72 1.47, Mo110 2.16", "O114": "C113 1.26, Si59 2.18"}, "bader_charges_e": {"Si59": 3.18, "N72": -1.72, "C113": 0.92, "O114": -1.3}, "gap_eV": {"r²SCAN+rVV10": 3.08, "HSE06-D3(BJ)": 3.8}, "dipole_e_Å": -1.08}, {"state": "the products on the surface", "energy_eV": -0.8, "lengths_Å": {"O114–Si59": 1.68, "C113–N72": 1.34, "Si59–N72": 2.99}, "height_of_its_Mo_above_the_undisturbed_layer's_highest_heavy_atom_Å": 1.2, "bonded_neighbours_Å": {"Si59": "O114 1.68, N55 1.69, N50 1.71, N49 1.71", "N72": "H90 1.01, C113 1.34, Si69 1.77", "C113": "O114 1.33, N72 1.34, Mo110 2.18", "O114": "C113 1.33, Si59 1.68"}, "bader_charges_e": {"Si59": 3.24, "N72": -1.61, "C113": 1.02, "O114": -1.45}, "gap_eV": {"r²SCAN+rVV10": 3.22, "HSE06-D3(BJ)": 3.87}, "dipole_e_Å": -1.2}], "notes_on_the_results": {"doubts": ["Its saddle wasn't followed down to the reactants and the products."]}}, {"sort": "an attack at a lone pair of the inhibitor's O", "equation": "[CHO₂]* + Mo(CO)₆ → [CHO₂]Mo(CO)₅* + CO", "outcome": "DFT converged a saddle, which in the learned potential leads from the whole precursor to the products. On the way in between the inhibitors, the potential found no hump that lay above both its own top of the reaction and a level 1.1 eV under the gas.", "values": [{"quantity": "energy of the saddle, from the layer and the gas apart", "eV": {"r²SCAN+rVV10": 0.62, "HSE06-D3(BJ)": 0.61, "optB88-vdW": 0.47, "rev-vdW-DF2": 0.74, "ωB97M-V": 0.56}, "agreement": "The slab's 5 methods with dispersion agree on the sign, and span 0.27 eV, or 44% of r²SCAN+rVV10's value."}, {"quantity": "barrier, from the bound precursor to the saddle", "eV": {"r²SCAN+rVV10": 1.28, "HSE06-D3(BJ)": 1.3, "optB88-vdW": 1.24, "rev-vdW-DF2": 1.28, "ωB97M-V": 1.28}, "agreement": "The slab's 5 methods with dispersion span 0.06 eV, or 5% of r²SCAN+rVV10's value."}, {"quantity": "reaction energy with all the products on the surface, from the layer and the gas apart", "eV": {"r²SCAN+rVV10": 0.02, "HSE06-D3(BJ)": -0.04, "optB88-vdW": -0.16, "rev-vdW-DF2": 0.14, "ωB97M-V": -0.12}, "agreement": "The slab's 5 methods with dispersion disagree on the sign, and span 0.30 eV."}, {"quantity": "reaction energy with its last product in the gas, from the layer and the gas apart", "eV": {"r²SCAN+rVV10": 0.27, "HSE06-D3(BJ)": 0.21, "optB88-vdW": 0.14, "rev-vdW-DF2": 0.36, "ωB97M-V": 0.13}, "agreement": "The slab's 5 methods with dispersion agree on the sign, and span 0.23 eV, or 85% of r²SCAN+rVV10's value."}], "states": [{"state": "the reaction's top", "energy_eV": 0.62, "lengths_Å": {"Mo110–O106": 2.71, "Mo110–C111": 2.93}, "height_of_its_Mo_above_the_undisturbed_layer's_highest_heavy_atom_Å": 1.6, "bonded_neighbours_Å": {"O106": "C107 1.21", "Mo110": "C121 1.93, C113 2.02, C115 2.05, C117 2.05, C119 2.07", "C111": "O112 1.13"}, "bader_charges_e": {"O106": -1.22, "Mo110": 1.47, "C111": 1.17}, "gap_eV": {"r²SCAN+rVV10": 2.58, "HSE06-D3(BJ)": 3.3}, "dipole_e_Å": -0.75}, {"state": "the products on the surface", "energy_eV": 0.02, "lengths_Å": {"Mo110–O106": 2.28, "Mo110–C111": 5.73}, "height_of_its_Mo_above_the_undisturbed_layer's_highest_heavy_atom_Å": 1.4, "bonded_neighbours_Å": {"O106": "C107 1.22, Mo110 2.28", "Mo110": "C121 1.96, C113 2.01, C117 2.04, C115 2.06, C119 2.07, O106 2.28", "C111": "O112 1.13"}, "bader_charges_e": {"O106": -1.24, "Mo110": 1.48, "C111": 1.19}, "gap_eV": {"r²SCAN+rVV10": 2.92, "HSE06-D3(BJ)": 3.64}, "dipole_e_Å": -0.86}, {"state": "the surface without what leaves", "energy_eV": 0.27, "lengths_Å": {"Mo110–O106": 2.28}, "height_of_its_Mo_above_the_undisturbed_layer's_highest_heavy_atom_Å": 1.3, "bonded_neighbours_Å": {"O106": "C107 1.22, Mo110 2.28", "Mo110": "C121 1.96, C113 2.01, C117 2.03, C115 2.07, C119 2.07, O106 2.28"}, "bader_charges_e": {"O106": -1.24, "Mo110": 1.48}, "gap_eV": {"r²SCAN+rVV10": 2.93, "HSE06-D3(BJ)": 3.65}, "dipole_e_Å": -0.84}], "positions_Å": {"the reaction's top": "O106 8.62 2.69 15.99; C107 8.89 2.28 14.89; Mo110 7.30 1.00 17.65; C111 6.20 3.64 17.01; O112 5.38 4.39 17.24; C113 6.21 0.16 16.18; O114 5.56 -0.39 15.40; C115 5.55 1.51 18.57; O116 4.57 1.63 19.16; C117 9.01 0.05 17.04; O118 9.92 -0.62 16.83; C119 8.38 1.88 19.19; O120 8.97 2.33 20.05; C121 7.06 -0.61 18.69; O122 6.92 -1.59 19.29"}}], "rates": {"celsius": [150, 250, 350], "gas_pressure_Pa": 10, "log10_collisions_with_a_site_per_second": [4.2, 4.2, 4.1], "the_whole_molecule": {"vibrations": "estimated", "entropy_of_adsorption_J_per_mol_K_at_250_C_and_1_bar": -162, "desorption": {"log10_prefactor_per_second_at_250_C": 16.4, "arrhenius_activation_energy_eV_at_250_C": {"r²SCAN+rVV10": 0.55, "rev-vdW-DF2": 0.43, "optB88-vdW": 0.66, "HSE06-D3(BJ)": 0.58, "ωB97M-V": 0.6}, "log10_rate_constant_per_second": {"r²SCAN+rVV10": [9.8, 11.1, 11.9], "rev-vdW-DF2": [11.3, 12.3, 12.9], "optB88-vdW": [8.6, 10.1, 11.1], "HSE06-D3(BJ)": [9.4, 10.8, 11.7], "ωB97M-V": [9.3, 10.6, 11.6], "spread": [2.7, 2.2, 1.8]}}, "log10_share_of_sites_taken_if_it_did_not_react": {"r²SCAN+rVV10": [-5.6, -6.9, -7.8], "rev-vdW-DF2": [-7.1, -8.1, -8.8], "optB88-vdW": [-4.4, -5.9, -7.0], "HSE06-D3(BJ)": [-5.2, -6.6, -7.6], "ωB97M-V": [-5.1, -6.5, -7.4], "spread": [2.7, 2.2, 1.8]}}, "reactions": [{"equation": "Mo(CO)₆ → Mo(CO)₅* + CO", "vibrations": "calculated and estimated", "over_its_transition_state_from_the_bound_molecule": {"log10_prefactor_per_second_at_250_C": 12.8, "log10_rate_constant_per_second": {"r²SCAN+rVV10": [-3.6, -0.4, 1.7], "rev-vdW-DF2": [-3.6, -0.5, 1.6], "optB88-vdW": [-2.5, 0.4, 2.4], "HSE06-D3(BJ)": [-2.8, 0.1, 2.2], "ωB97M-V": [-3.3, -0.2, 1.8], "spread": [1.1, 0.9, 0.8]}}, "log10_rate_per_site_per_second_if_it_were_the_only_reaction": {"r²SCAN+rVV10": [-9.1, -7.4, -6.1], "rev-vdW-DF2": [-10.7, -8.6, -7.2], "optB88-vdW": [-6.9, -5.5, -4.6], "HSE06-D3(BJ)": [-8.1, -6.5, -5.4], "ωB97M-V": [-8.4, -6.7, -5.6], "spread": [3.8, 3.1, 2.6]}}, {"equation": "Mo(CO)₆ → MoC₆O₆(NH₂)*, with what it took from the face in brackets", "vibrations": "calculated and estimated", "over_its_transition_state_from_the_bound_molecule": {"log10_prefactor_per_second_at_250_C": 10.6, "log10_rate_constant_per_second": {"r²SCAN+rVV10": [-5.7, -2.6, -0.5], "rev-vdW-DF2": [-5.0, -2.0, 0.0], "optB88-vdW": [-5.6, -2.5, -0.4], "HSE06-D3(BJ)": [-4.1, -1.3, 0.6], "ωB97M-V": [-8.2, -4.6, -2.2], "spread": [4.1, 3.3, 2.8]}}, "log10_rate_per_site_per_second_if_it_were_the_only_reaction": {"r²SCAN+rVV10": [-11.3, -9.5, -8.4], "rev-vdW-DF2": [-12.1, -10.2, -9.2], "optB88-vdW": [-10.0, -8.5, -7.6], "HSE06-D3(BJ)": [-9.3, -7.9, -7.2], "ωB97M-V": [-13.3, -11.1, -9.7], "spread": [4.0, 3.2, 2.5]}}, {"equation": "[CHO₂]* + Mo(CO)₆ → [CHO₂]Mo(CO)₅* + CO, where the inhibitor's group is in square brackets", "vibrations": "calculated and estimated", "over_its_transition_state_from_the_bound_molecule": {"log10_prefactor_per_second_at_250_C": 13.3, "arrhenius_activation_energy_eV_at_250_C": {"r²SCAN+rVV10": 1.26, "rev-vdW-DF2": 1.27, "optB88-vdW": 1.22, "HSE06-D3(BJ)": 1.28, "ωB97M-V": 1.26}, "log10_rate_constant_per_second": {"r²SCAN+rVV10": [-1.7, 1.1, 3.1], "rev-vdW-DF2": [-1.8, 1.1, 3.1], "optB88-vdW": [-1.2, 1.5, 3.4], "HSE06-D3(BJ)": [-2.0, 0.9, 2.9], "ωB97M-V": [-1.7, 1.2, 3.1], "spread": [0.8, 0.6, 0.5]}}, "log10_reverse_rate_constant_per_second": {"r²SCAN+rVV10": [5.9, 7.2, 8.1], "rev-vdW-DF2": [5.7, 7.1, 8.0], "optB88-vdW": [5.4, 6.8, 7.8], "HSE06-D3(BJ)": [5.2, 6.6, 7.6], "ωB97M-V": [4.8, 6.3, 7.4], "spread": [1.1, 0.9, 0.7]}, "desorption_of_its_by_product": {"log10_rate_constant_per_second": {"r²SCAN+rVV10": [12.9, "at once", "at once"], "rev-vdW-DF2": ["at once", "at once", "at once"], "optB88-vdW": [12.2, 12.7, 13.0], "HSE06-D3(BJ)": [12.8, "at once", "at once"], "ωB97M-V": [12.8, "at once", "at once"]}}, "log10_chance_that_a_colliding_molecule_reacts_before_it_leaves": {"r²SCAN+rVV10": [-11.5, -9.9, -8.8], "rev-vdW-DF2": [-13.0, -11.2, -9.9], "optB88-vdW": [-9.8, -8.6, -7.7], "HSE06-D3(BJ)": [-11.4, -9.9, -8.8], "ωB97M-V": [-10.9, -9.5, -8.4], "spread": [3.2, 2.6, 2.2]}, "log10_rate_per_site_per_second_if_it_were_the_only_reaction": {"r²SCAN+rVV10": [-7.3, -5.8, -4.7], "rev-vdW-DF2": [-8.8, -7.0, -5.7], "optB88-vdW": [-5.6, -4.4, -3.6], "HSE06-D3(BJ)": [-7.2, -5.7, -4.7], "ωB97M-V": [-6.7, -5.3, -4.3], "spread": [3.2, 2.6, 2.1]}}]}}, "run_times": ["annealing of the layer with the learned potential PET-MAD and D3(BJ), 2 runs (109 to 110 atoms): 319 to 993 s each on 16 vCPUs (AMD EPYC, Intel Xeon).", "search for the precursor's poses on the layer with the learned potential PET-MAD and D3(BJ), 2 runs (122 to 123 atoms): 834 to 864 s each on 16 vCPUs (AMD EPYC).", "search for the precursor's reaction in the layer with the learned potential PET-MAD and D3(BJ), 6 runs (122 to 123 atoms): 1,854 to 3,238 s each on 16 vCPUs (AMD EPYC).", "r²SCAN+rVV10 relaxation of a molecule in the DFT code, with the learned potential PET-MAD choosing the steps, 2 runs (2 to 13 atoms): 14 to 85 s each on 8 vCPUs (AMD EPYC).", "r²SCAN+rVV10 single point of a molecule in the DFT code, with a search for lower electronic states, 2 runs (2 to 13 atoms): 18 to 46 s each on 8 vCPUs (AMD EPYC).", "r²SCAN+rVV10 relaxation, with the learned potential PET-MAD choosing the steps, 25 runs (109 to 123 atoms): 22 to 318 s each on 16 vCPUs (AMD EPYC, Intel Xeon).", "anneals by molecular dynamics, and relaxations with a learned potential, and not DFT, 10 runs (122 to 123 atoms): 127 to 200 s each on one shared H100.", "r²SCAN+rVV10 single point, with a search for lower electronic states, 20 runs (109 to 123 atoms): 59 to 287 s each on 16 vCPUs (AMD EPYC, Intel Xeon).", "r²SCAN+rVV10 search for a saddle in the DFT code, with the learned potential PET-MAD choosing the steps, 11 runs (122 to 123 atoms): 113 to 517 s each on 16 vCPUs (AMD EPYC, Intel Xeon).", "rev-vdW-DF2 single point, with a search for lower electronic states, 2 runs (109 to 110 atoms): 32 to 95 s each on 16 vCPUs (AMD EPYC, Intel Xeon).", "optB88-vdW single point, with a search for lower electronic states, 2 runs (109 to 110 atoms): 40 to 95 s each on 16 vCPUs (AMD EPYC, Intel Xeon).", "HSE06-D3(BJ) single point, with a search for lower electronic states, 2 runs (109 to 110 atoms): 172 to 458 s each on 16 vCPUs (Intel Xeon).", "ωB97M-V single point, with a search for lower electronic states, 2 runs (109 to 110 atoms): 387 to 782 s each on 16 vCPUs (AMD EPYC).", "rev-vdW-DF2 single point of a molecule in the DFT code, with a search for lower electronic states, 2 runs (2 to 13 atoms): 12 to 25 s each on 8 vCPUs (AMD EPYC).", "optB88-vdW single point of a molecule in the DFT code, with a search for lower electronic states, 2 runs (2 to 13 atoms): 10 to 25 s each on 8 vCPUs (AMD EPYC).", "HSE06-D3(BJ) single point of a molecule in the DFT code, with a search for lower electronic states (13 atoms): 9 s on one H200.", "ωB97M-V single point of a molecule in the DFT code, with a search for lower electronic states (13 atoms): 17 s on one H200.", "HSE06-D3(BJ) single point of a molecule in the DFT code, with a search for lower electronic states (2 atoms): 11 s on 8 vCPUs (AMD EPYC).", "ωB97M-V single point of a molecule in the DFT code, with a search for lower electronic states (2 atoms): 28 s on 8 vCPUs (AMD EPYC).", "rev-vdW-DF2 single points on 9 structures in the DFT code, with a search for lower electronic states, 2 runs (122 to 123 atoms): 281 to 308 s each on 16 vCPUs (AMD EPYC).", "optB88-vdW single points on 9 structures in the DFT code, with a search for lower electronic states, 2 runs (122 to 123 atoms): 944 to 1,113 s each on 16 vCPUs (Intel Xeon).", "HSE06-D3(BJ) single points on 9 structures in the DFT code, with a search for lower electronic states, 2 runs (122 to 123 atoms): 1,180 to 2,063 s each on 16 vCPUs (AMD EPYC, Intel Xeon).", "ωB97M-V single points on 9 structures in the DFT code, with a search for lower electronic states, 2 runs (122 to 123 atoms): 5,066 to 6,372 s each on 16 vCPUs (AMD EPYC).", "r²SCAN+rVV10 force constants by finite differences in the DFT code, 13 runs (109 to 123 atoms): 58 to 2,460 s each on 16 vCPUs (AMD EPYC, Intel Xeon).", "r²SCAN+rVV10 force constants by finite differences in the DFT code (13 atoms): 432 s on 8 vCPUs (AMD EPYC)."]}